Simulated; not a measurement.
{"formula": "MnGa2I8", "space_group": "C2/m", "property": "relaxed structure and formation energy", "method": {"name": "r²SCAN+U+rVV10 (U = 1.7 eV on Mn)", "program": "our DFT code", "known_error": "On oxides and halides with a U in our tests, it missed measured formation enthalpies by 0.03 eV per atom and volumes by 2% on average. Its competing phases and elements may have used any of our builds. Put on one zero, their energies agreed within 0.13 meV per atom in nine of ten, but about one magnetic run in fifty ended in another state."}, "notes": ["A learned potential took the relaxation's first steps, and DFT finished it. No distortion of lower symmetry was looked for, except any that an order of spins or orbitals brings, so the crystal may be unstable against one.", "The values with spin–orbit coupling rest on a further run, with no atom moved and the spins started along c. All the others leave it out. In our tests on six compounds, our DFT code and VASP differed by 0.01 eV per atom on average in the coupling's effect on the formation energy.", "The hull is built from a list of measured and predicted phases of these elements, in the same method. Most of those were relaxed by a learned potential and then loosely by DFT, which in a few left the potential's cell as it was.", "The energies of the metals with a U, and of O₂, F₂ and Cl₂, each have a shift that is fitted to measured formation enthalpies.", "A label such as I1 counts that element's sites, in the structure's order.", "The formation energy is relative to Mn's fitted energy, α-Ga and solid I₂.", "Its gap is called direct or indirect in the zone of the magnetic cell, which is twice as large as the crystal's primitive cell and folds its bands.", "In our tests on five chlorides and bromides, the gap in r²SCAN with a U was up to 1.5 eV too narrow.", "With spin–orbit coupling a gap in r²SCAN+U+rVV10 is usually too narrow, so it needn't be nearer the real one than the gap without.", "r²SCAN+U+rVV10 can choose the wrong magnetic order, or give one to a crystal that really has none."], "caution": "Some of these results are doubtful; see the notes after them.", "structure": {"cell": {"a": 14.49, "b": 8.666, "c": 6.838, "beta": 91.9}, "sites": [["Mn", "2a", 0, 0, 0], ["Ga", "4i", 0.1745, 0, 0.6169], ["I", "4i", 0.1751, 0, 0.2418], ["I", "4i", 0.3402, 0, 0.7383], ["I", "8j", 0.083, 0.2311, 0.7559]], "relaxed_in": "r²SCAN+U+rVV10 (U = 1.7 eV on Mn)", "before_relaxation": {"source": "a calculated one from the Alexandria database", "space_group": "C2/m", "cell": {"a": 13.1, "b": 11.4, "c": 6.944, "beta": 95.18}, "sites": [["Mn", "2a", 0, 0, 0], ["Ga", "4i", 0.1997, 0, 0.6479], ["I", "4i", 0.1934, 0, 0.2727], ["I", "4i", 0.3868, 0, 0.7791], ["I", "8j", 0.0968, 0.1763, 0.7797]]}}, "values": {"formation_energy_eV_per_atom": -0.62, "energy_above_hull_meV_per_atom": 6, "band_gap_eV": 2.11, "gap_is_direct": false, "least_direct_gap_eV": 2.17, "density_g_per_cm3": 4.68, "volume_Å3_per_atom": 39.01, "magnetic_order": "antiferromagnetic", "kind_of_order_is_decided_in_this_method": true, "net_moment_μB_per_formula_unit": 0.0, "formation_energy_with_spin_orbit_eV_per_atom": -0.607, "band_gap_with_spin_orbit_eV": 1.84, "dimensions_of_bonding": 1, "is_polar": false, "nearest_neighbours_Å": {"Ga–I": 2.51, "Mn–I": 2.89}, "neighbours": {"Mn": "6 I (4 at 2.89 and 2 at 2.98 Å) [MnI₆ octahedron]", "Ga": "4 I (1 at 2.51, 1 at 2.57 and 2 at 2.60 Å) [GaI₄ tetrahedron, angles 101 to 113°]", "I1": "1 Ga at 2.57 Å and 1 Mn at 2.98 Å (Ga–I–Mn 122°)", "I2": "1 Ga at 2.51 Å", "I3": "1 Ga at 2.60 Å and 1 Mn at 2.89 Å (Ga–I–Mn 84°)"}, "shortest_distances_of_other_pairs_Å": {"Mn–Ga": 3.7}, "lowest_mixture_of_other_formulas": [{"formula": "GaI3", "space_group": "P2_1/c", "share_of_atoms": 0.727, "formation_energy_eV_per_atom": -0.543, "structure_is_from": "the Materials Project"}, {"formula": "MnI2", "space_group": "P-3m1", "share_of_atoms": 0.273, "formation_energy_eV_per_atom": -0.848, "structure_is_from": "the Materials Project"}], "energy_above_that_mixture_meV_per_atom": 6}, "notes_on_the_results": {"notes": ["The lowest orders that were compared lie within 1 meV per magnetic atom of each other, so in this method the crystal would order only below about 10 K, if at all, unless other pairs of spins couple more strongly.", "The crystal's relaxation moved far from the starting structure.", "Through its 6 I, Mn shares edges with 2 Ga, and corners with 2 Ga. Through its 4 I, Ga shares an edge with 1 Mn, and a corner with 1 Mn.", "The strongest bonds, judged by their lengths, form chains, and the shortest contact between those is I–I at 4.21 Å.", "Another structure of this formula, one from Alexandria in space group C2/m too, lies 3 meV per atom above the crystal, which counts as a tie, and its volume is about 4% larger.", "Occupations of the d shells' natural orbitals, out of 1 for each spin, with U = 1.7 eV on Mn: Mn, majority 1.00 × 5 and minority 0.12, 0.10, 0.02 × 2, 0.01.", "Its band edges weren't searched for again with spin–orbit coupling, so its gap with that may be too wide."]}, "run_times": {"relaxation_and_ground_state": ["The learned potential PET-OMat, first guess at the structure, which DFT may not use (11 atoms): 9 s on 4 vCPUs (AMD EPYC).", "Our DFT code, r²SCAN+U+rVV10 single point, 6 runs (11 atoms, spin-polarised): from 23 s (24 k-points, light settings) to 54 s (24 k-points) on 4 vCPUs (Intel Xeon), summing to 3.8 min.", "Our DFT code, r²SCAN+U+rVV10 single point, 10 runs (spin-polarised, light settings): from 10 s (22 atoms, 16 k-points) to 36 s (22 atoms, 32 k-points) on 16 vCPUs (Intel Xeon), summing to 2.9 min.", "Our DFT code, r²SCAN+U+rVV10 relaxation, 4 runs (spin-polarised): from 20 s (11 atoms, 24 k-points, 2 steps) to 36 s (22 atoms, 45 k-points, 2 steps) on 16 vCPUs, summing to 1.8 min.", "Our DFT code, r²SCAN+U+rVV10 single point with band energies, 4 runs (22 atoms, spin-polarised): from 33 s (12 k-points, bands at 12 k-points) to 2.1 min (45 k-points, bands at 43 k-points) on 16 vCPUs (Intel Xeon), summing to 4.8 min.", "Our DFT code, r²SCAN+U+rVV10+SOC single point with band energies (22 atoms, 12 k-points, bands at 12 k-points): 1.7 min on 16 vCPUs (Intel Xeon).", "Together these used 3.3 vCPU-hours."]}}